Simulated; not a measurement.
{"property": "core-level binding energies and their shifts (XPS)", "surface": "Ru(0001), with a quarter layer of O in hcp hollows (2×2)", "species": "ZnMe2 (dimethylzinc), after a reaction on the surface. It is split into CH3Zn (bonded to the surface's Ru) and CH3 (bonded to the surface's Ru). Within the adsorbate 1 Zn–C bond opened.", "structure_from": "r²SCAN+rVV10 in our DFT code relaxed it, after a search with a learned potential. That search was for the whole adsorbate and met this product on the way, so other products may lie lower, and the barrier to it wasn't calculated. In that functional it lies at -1.84 eV from the clean slab and the free adsorbate.", "series": ["Core levels of the products of the adsorption of ZnMe2 on the metals, nitrides and oxides that meet in selective deposition, changing the surface", "Core levels of the products of the adsorption of ZnMe2 on Ru(0001), changing how the surface is ended"], "slab": "The slab was cut from the bulk crystal, with 4 atomic layers. The lowest 2 are held at the bulk's places. Here its cell has 64 Ru, 4 O, Zn, 2 C and 6 H in all, on 1.01 nm², which makes 0.99 of the added species per nm².", "definition": "A binding energy is the energy that takes one electron out of that atom's core shell, with the other electrons relaxed and the nuclei held, as in the main line of an X-ray photoelectron spectrum (XPS). It counts from the Fermi level. For a shift from a gas, the clean face's work function is added. A shift is this line less the other, so that a positive one is a higher binding energy. Its initial-state part is the change in the depth of the shell's Kohn–Sham level without a hole, and its final-state part is the rest, which is negative where the hole is better screened. Satellites, multiplets and vibrations are left out.", "method": "Plane-wave PAW DFT in VASP 6.6.1, in r²SCAN, RPBE and PBEsol, all on that one structure, with a cutoff of 450 eV, real-space projectors, Gaussian smearing of 0.15 eV, a shifted 3×3 mesh, and the Coulomb kernel cut off across the vacuum. The PAW files are Ru, O, Zn, C and H. Each energy is the difference of two self-consistent total energies, with and without the hole (ΔSCF). The hole is spherical and has no spin, and the rest of the core is frozen. The runs have no spin. The electron goes to the Fermi level. Our own classical correction, for a charge and its mirror image with the calculated dipole, takes out the repulsion of the hole's periodic images. Charges are Bader's, from critic2, and count the hole's own. They're only a rough guide to a shift, since a hole makes its atom's basin swell, and the border between two atoms of one element moves easily. So a species' gain of Bader electrons overstates what the hole draws from the slab, most of all where its atom is bonded to the surface. A bond here is a distance within about 0.4 Å of the sum of two covalent radii.", "scale": "The calculation gives only differences, so each functional is made to match one measured line of each element, which no shift depends on: Zn 2p3/2 at 1021.8 eV from the Fermi level in zinc (as given by the X-Ray Data Booklet); C 1s at 290.84 eV in CH4 gas (as given by Wang and Chong, 2025); Ru 3d5/2 at 280 eV from the Fermi level in ruthenium (as given by the X-Ray Data Booklet).", "known_errors": "Our lab check was on faces of metals, clean and with atoms or small molecules. r²SCAN missed 19 measured shifts of the substrate's own top atoms by 0.07 eV on average, or 20% of their mean size (RPBE by 0.06 eV and PBEsol by 0.06 eV), and by 0.1 at most, and had the right sign in 15 of the 15 of 0.2 eV or more. It missed 34 binding energies by 0.20 eV on average, or 0.05% (RPBE by 0.26 eV and PBEsol by 0.27 eV), and by 0.7 at most. In a change of those from one species or surface to another it missed by 0.29 eV, or 23% of the changes' mean size. That met our own marks. It had no case like this one, with such a species on this sort of substrate, so these values' errors may be larger. The scale of Zn is set in a metallic crystal, and carries over to other materials less well. On such scales r²SCAN's binding energies of gases were off from measurements by -0.1 to +0.1 eV for Sn, -1.2 to -0.3 eV for Ti, -1.1 to -0.3 eV for Cr, +0.3 to +0.4 eV for Fe and +0.2 to +0.9 eV for Co (at most 0.3%), and no other element was tested. A distance between such a line and another element's has that error too, and shifts between like compounds should be surer. On the molecules by which we chose the PAW files, r²SCAN's shifts differed on average from those of all-electron PySCF, whose whole core relaxes, by 0.14 eV for Zn (6%; 3 molecules; 0.29 eV in the final-state part alone), 0.05 eV for C (1%; 10 molecules; 0.03 eV in the final-state part alone) and 0.34 eV for Ru (5%; 3 molecules; 0.07 eV in the final-state part alone). In tests on Al, Cu or Ru, a line moved by 0.02 eV on average and 0.07 at most with the holes twice as far apart, at the same coverage (6 holes, in PBEsol); by 0.01 eV on average and 0.02 at most with a finer k-mesh (6 holes, in PBEsol); by 0.04 eV on average and 0.14 at most with a cutoff of 600 eV and exact projectors (6 holes, in r²SCAN). At the top of a tall species the holes' distance moved one by 0.11 eV. No thicker slab of a metal was tested. No shift of a surface species from a free molecule was checked against measurements, and such a one also has the error of the face's vacuum level. The lines are for this coverage, and include the field of the species in the other cells. In three PBEsol tests outside metals, a quarter of the coverage moved a line by 0.14 to 0.37 eV, or 14 to 27% of the species' change to the vacuum level. A line also depends on its structure: bonds 0.02 Å shorter moved one molecule's Hf 4f by 0.22 eV.", "substrate": {"about": "Its own lines are of a hole in a supercell of 96 atoms of the bulk crystal, at the slab's calculated lattice. The scales' crystals have lattices of their own, so even a pure metal's line can differ a little from the one that sets its scale.", "binding_energy_eV": {"Ru 3d5/2": {"r²SCAN": 279.99, "RPBE": 280.0, "PBEsol": 279.99}}, "clean_face's_work_function_eV": {"r²SCAN": 5.21, "RPBE": 5.02, "PBEsol": 5.3}, "work_function_with_the_species_in_r²SCAN_eV": 5.14}, "lines": [{"line": "Zn 2p3/2", "atom": "Zn1", "which_is": "Zn in CH3Zn, bonded to C, and to 3 Ru of the surface", "atoms_like_it_with_itself": 1, "bond_lengths_ang": {"C": [1.93], "surface Ru": [2.62, 2.68, 2.68]}, "height_over_the_clean_face's_outermost_heavy_atom_ang": 1.1, "binding_energy_eV": {"r²SCAN": 1021.08, "RPBE": 1021.09, "PBEsol": 1021.05}, "shifts": [{"from": "free ZnMe2's Zn bonded to 2 C", "eV": {"r²SCAN": -2.4, "RPBE": -2.45, "PBEsol": -2.3}, "initial-state_part_in_r²SCAN_eV": 0.75, "final-state_part_in_r²SCAN_eV": -3.15}], "in_r²SCAN": {"bader_charge_without_and_with_the_hole_e": [0.59, 0.9], "species'_gain_of_bader_electrons_with_the_hole": 0.74, "correction_for_the_hole's_images_already_included_eV": -0.02}}, {"line": "C 1s", "atom": "C2", "which_is": "C in CH3, bonded to 3 H, and to Ru of the surface", "atoms_like_it_with_itself": 1, "bond_lengths_ang": {"H": [1.09, 1.09, 1.09], "surface Ru": [2.13]}, "height_over_the_clean_face's_outermost_heavy_atom_ang": 0.9, "binding_energy_eV": {"r²SCAN": 282.32, "RPBE": 282.44, "PBEsol": 282.47}, "shifts": [{"from": "free ZnMe2's C bonded to 3 H and Zn", "eV": {"r²SCAN": -2.03, "RPBE": -2.09, "PBEsol": -1.92}, "initial-state_part_in_r²SCAN_eV": 0.96, "final-state_part_in_r²SCAN_eV": -2.99}], "in_r²SCAN": {"bader_charge_without_and_with_the_hole_e": [-0.29, -1.15], "species'_gain_of_bader_electrons_with_the_hole": 0.69, "correction_for_the_hole's_images_already_included_eV": -0.02}}, {"line": "C 1s", "atom": "C3", "which_is": "C in CH3Zn, bonded to 3 H and Zn", "atoms_like_it_with_itself": 1, "bond_lengths_ang": {"H": [1.09, 1.09, 1.09], "Zn": [1.93]}, "height_over_the_clean_face's_outermost_heavy_atom_ang": 3.0, "binding_energy_eV": {"r²SCAN": 282.85, "RPBE": 282.99, "PBEsol": 282.97}, "shifts": [{"from": "free ZnMe2's C bonded to 3 H and Zn", "eV": {"r²SCAN": -1.5, "RPBE": -1.54, "PBEsol": -1.41}, "initial-state_part_in_r²SCAN_eV": 0.57, "final-state_part_in_r²SCAN_eV": -2.07}], "in_r²SCAN": {"bader_charge_without_and_with_the_hole_e": [-0.39, -1.16], "species'_gain_of_bader_electrons_with_the_hole": 0.63, "correction_for_the_hole's_images_already_included_eV": -0.25}}, {"line": "Ru 3d5/2", "atom": "Ru4", "which_is": "surface Ru bonded to O and 9 Ru, and to Zn of the species", "atoms_like_it_with_itself": 3, "bond_lengths_ang": {"O": [2.01], "Ru": "2.57 to 2.85", "species Zn": [2.68]}, "height_over_the_clean_face's_outermost_heavy_atom_ang": -1.1, "binding_energy_eV": {"r²SCAN": 280.0, "RPBE": 279.99, "PBEsol": 280.0}, "shifts": [{"from": "the substrate's own line", "eV": {"r²SCAN": 0.01, "RPBE": 0.0, "PBEsol": 0.0}, "initial-state_part_in_r²SCAN_eV": 0.08, "final-state_part_in_r²SCAN_eV": -0.07}], "in_r²SCAN": {"bader_charge_without_and_with_the_hole_e": [0.17, -0.13], "correction_for_the_hole's_images_already_included_eV": 0.0}}, {"line": "Ru 3d5/2", "atom": "Ru5", "which_is": "surface Ru bonded to 9 Ru, and to C of the species", "atoms_like_it_with_itself": 1, "bond_lengths_ang": {"Ru": "2.58 to 2.71", "species C": [2.13]}, "height_over_the_clean_face's_outermost_heavy_atom_ang": -1.2, "binding_energy_eV": {"r²SCAN": 279.61, "RPBE": 279.64, "PBEsol": 279.64}, "shifts": [{"from": "the substrate's own line", "eV": {"r²SCAN": -0.38, "RPBE": -0.36, "PBEsol": -0.35}, "initial-state_part_in_r²SCAN_eV": -0.34, "final-state_part_in_r²SCAN_eV": -0.04}], "in_r²SCAN": {"bader_charge_without_and_with_the_hole_e": [0.14, -0.2], "correction_for_the_hole's_images_already_included_eV": 0.0}}], "agreement_of_the_functionals": {"shifts_whose_sign_they_agree_on": 4, "shifts_whose_sign_they_disagree_on": 0, "other_shifts_within_0.1_eV_of_zero_in_one_or_more": 1, "their_mean_span": "0.10 eV, or 8% of the shifts' mean size"}, "clean_face's_top_atoms'_binding_energies_in_r²SCAN_eV": ["Ru bonded to O and 9 Ru, 1.1 Å deep: 280.10", "Ru bonded to 9 Ru, 1.2 Å deep: 279.49", "Ru bonded to 12 Ru, 3.2 Å deep: 280.20"], "structure": {"about": "In Å, with z along the outward normal. The atoms with lines are numbered, and the rest of the species and the slab's nearest atoms follow.", "cell_ang": [[10.788, 0.0, 0.0], [-5.394, 9.343, 0.0], [0.0, 0.0, 21.0]], "atoms": ["Zn1 0.00 0.00 0.00", "C2 2.84 -1.64 -0.11", "C3 0.01 0.00 1.93", "Ru4 0.05 -1.53 -2.20", "Ru5 2.76 -1.60 -2.24", "H 2.85 -0.62 0.27", "H 3.74 -2.16 0.24", "H 1.96 -2.17 0.27", "H 0.90 0.52 2.29", "H -0.87 0.52 2.31", "H 0.02 -1.02 2.30", "O 0.06 -3.18 -1.06", "O 5.47 -3.16 -1.08", "O 2.78 1.53 -1.06", "Ru -1.27 -0.81 -4.29", "Ru 2.76 -3.17 -4.29", "Ru 4.12 -0.81 -4.29", "Ru -1.23 0.71 -2.20", "Ru 1.34 0.72 -2.20", "Ru 1.39 -0.81 -4.31", "Ru -2.64 -1.59 -2.29", "Ru 0.06 -3.16 -4.35", "Ru 1.49 -3.98 -2.20", "Ru 5.46 -1.50 -2.20", "Ru 4.19 0.70 -2.20", "Ru 4.03 -3.98 -2.20", "Ru -1.37 -3.97 -2.20", "O -2.66 1.53 -1.05"]}, "run_times": ["the ground state of a slab in VASP, in PBEsol and then RPBE and then r²SCAN (77 atoms): 1,519 s on 16 vCPUs (AMD EPYC).", "a core hole of a slab in VASP, in PBEsol and then RPBE and then r²SCAN, 5 runs (77 atoms): 1,127 to 1,579 s each on 16 vCPUs (AMD EPYC, Intel Xeon)."]}